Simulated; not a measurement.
{"formula": "PuPtH6", "space_group": "R-3m", "property": "Bader charges", "method": {"name": "r²SCAN, with Bader's analysis of the density", "program": "our DFT code", "known_error": "In our tests on over 100 crystals, our DFT code's and VASP's mean charges of an element differed by 0.01 e in the median, and by about 0.3 e at most, in perchlorates, where our DFT code's match a calculation with all the electrons."}, "notes": ["A Bader charge is not an oxidation state: in a salt it's usually smaller, and in an alloy it also counts how the atoms share the space.", "Our own script averages the atoms' charges, and gives any maximum of the density on a bond between two like atoms of a non-metal or metalloid to those atoms.", "Electrons between the atoms, as in an electride, count as an atom's unless the density has a maximum there.", "The values leave out spin–orbit coupling.", "The remaining notes are on the crystal's structure and ground state.", "A partly filled 5f shell has several states in r²SCAN, and a calculation can end in one that is up to 0.1 eV per atom above the lowest, with another gap and another ranking of the magnetic orders. In our tests, r²SCAN's volumes for metals with moments on plutonium ran from 6% too small to 10% too large.", "The ground state's moments on plutonium are the spins alone, without the orbital moments that spin–orbit coupling brings. The real moments on plutonium, and their order, may be quite different, and in many such metals they vanish.", "DFT can miss strong correlation in the 5f bands of plutonium, so the real states at the Fermi level may be quite different.", "r²SCAN can give a metal moments that are too large, or that the real one lacks, and can choose the wrong order."], "values": {"mean_charges_e": {"Pu": 1.69, "Pt": -0.04, "H": -0.28}, "mean_basin_volumes_Å3": {"Pu": 21.0, "Pt": 18.9, "H": 5.9}}, "structure": {"cell": {"a": 4.612, "c": 12.225}, "sites": [["Pu", "3a", 0, 0, 0], ["Pt", "3b", 0, 0, 0.5], ["H", "18h", 0.1621, 0.8379, 0.2428]], "relaxed_in": "r²SCAN", "starting_structure": "a calculated one from the Alexandria database"}, "ground_state": {"method": "r²SCAN", "program": "our DFT code", "energy_above_hull_meV_per_atom": 0, "magnetic_order": "antiferromagnetic"}, "notes_on_the_results": {"notes": ["The remaining notes are on the crystal's structure and ground state.", "Spin–orbit coupling takes the ground state's density of states at the Fermi level from 0.24 to 0.46 per eV per atom."]}, "run_times": {"this_property": ["Our DFT code, r²SCAN single point with Bader charges (16 atoms, 800 k-points, spin-polarised): 88 s on 16 vCPUs (Intel Xeon)."]}}